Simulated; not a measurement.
{"formula": "Y2Ir12P7", "space_group": "P-3", "property": "Mössbauer parameters", "of": {"nucleus": "193Ir"}, "method": {"name": "r²SCAN", "program": "dft", "known_error": "These runs use's own PAW data, which differ from the ground state's."}, "notes": ["Spin–orbit coupling is left out, which can move the gradients at and beside Ir. In our tests it moved some heavy elements' by next to nothing, and Bi's in Bi₂Se₃ by over half."], "structure": {"cell": {"a": 9.541, "c": 3.939}, "sites": [["Y", "2d", "1/3", "2/3", 0.251], ["Ir", "6g", 0.071, 0.4552, 0.7533], ["Ir", "6g", 0.1039, 0.2616, 0.2604], ["P", "1a", 0, 0, 0], ["P", "6g", 0.1252, 0.7171, 0.7442]], "relaxed_in": "r²SCAN", "starting_structure": "a calculated one from the Alexandria database"}, "values": {"sites": {"Ir1": {"isomer_shift_mm_per_s": -0.51, "quadrupole_splitting_mm_per_s": -0.97, "Vzz_1e21_V_per_m2": -5.72, "asymmetry": 0.78, "Vzz_axis": "at 53° to its shortest bond (to P)"}, "Ir2": {"isomer_shift_mm_per_s": -1.19, "quadrupole_splitting_mm_per_s": 0.9, "Vzz_1e21_V_per_m2": 5.61, "asymmetry": 0.48, "Vzz_axis": "at 67° to its shortest bond (to P)"}}, "mean_isomer_shift_mm_per_s": -0.85}, "ground_state": {"method": "r²SCAN", "program": "dft", "energy_above_hull_meV_per_atom": 29, "magnetic_order": "none"}, "notes_on_the_results": {"notes": ["The parameters are for atoms at rest. Velocities are for the γ ray of 73 keV. The splitting has the sign of eQVzz, for the ground level's tabulated quadrupole moment Q of +751 mb (Stone, IAEA, INDC(NDS)-0833, 2021). A site's number counts its element's sites in the structure's order.", "By Löwdin's projections in the DFT code, Ir1's d orbitals hold 8.09 electrons, and dxy + dx²−y² − (dxz + dyz)/2 − dz² is +0.12, with z along the axis of Vzz; Ir2's d orbitals hold 8.09 electrons, and dxy + dx²−y² − (dxz + dyz)/2 − dz² is −0.02, with z along the axis of Vzz. These counts move charge from anions to cations, so they compare only between sites with like neighbours, and to about 0.03 electron. A positive imbalance makes Vzz more positive, but uneven p orbitals, which aren't counted, often outweigh it.", "The isomer shift is against Ir metal, from the density at the nucleus by a straight line that is fitted to the measured shifts of 7 sites. So few sites make the known error itself unsure, and five of them are complex ions, which we calculated in salts of our own choice."]}, "run_times": {"this_property": ["r²SCAN single point with electric field gradients (21 atoms, 784 k-points): 78 s on 16 vCPUs (Intel Xeon).", "r²SCAN single point with electric field gradients on a coarser k-mesh as a check (21 atoms, 375 k-points): 3.2 min on 4 vCPUs (Intel Xeon).", "r²SCAN single point (21 atoms, 375 k-points): 22 s on 16 vCPUs (AMD EPYC).", "Together these used 40 vCPU-minutes."]}}